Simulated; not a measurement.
{"formula": "Cs3Nb2Br9", "space_group": "P6_3/mmc", "property": "surface energy and band edges", "of": {"face": "(0 0 0 1)", "termination": "Cs, with 3 Br at 0.35 Å beneath it as cut"}, "method": {"name": "r²SCAN+rVV10 on a slab, with HSE06 for the band edges that are marked so", "program": "dft", "known_error": "Magnets with a gap are untested, and on ten faces of other crystals ionisation energies were on average 0.8 eV too low in r²SCAN and 0.4 eV off in HSE06, and up to 1.7 and 1.1 too low."}, "notes": ["The slab was started in the crystal's magnetic order, and no other was tried at the face.", "The moments are sizes, for each element's outermost atoms, however deep those lie. Each is within a sphere whose radius is about 0.4 of its atom's shortest bond, so a change in that bond at the face changes the value by that alone.", "The cut breaks 11.7 Cs–Br (3.69 Å) bonds per nm², for the two new faces together.", "The slab's atoms weren't shaken in DFT, so any distortion that orders the orbitals at the face may have been missed. In our tests with a U on six faces whose ions have a choice of orbitals, shaking lowered two surface energies, by 12 and 23%.", "The slab is bare and stoichiometric. A learned potential (PET-OMat) chose its cut and starting positions, from which r²SCAN+rVV10 relaxed it, with its middle held. A reconstruction may have been missed.", "The remaining notes are on the crystal's structure and ground state.", "Without a U, the gap in r²SCAN+rVV10 of a compound with moments on an open d shell can be several times too narrow.", "r²SCAN+rVV10 can choose the wrong magnetic order, or give one to a crystal that really has none."], "caution": "Some of these results are doubtful; see the notes after them.", "structure": {"cell": {"a": 7.697, "c": 18.062}, "sites": [["Cs", "2b", 0, 0, 0.25], ["Cs", "4f", "1/3", "2/3", 0.0736], ["Nb", "4f", "1/3", "2/3", 0.6754], ["Br", "6h", 0.493, 0.986, 0.25], ["Br", "12k", 0.1728, 0.3456, 0.5929]], "relaxed_in": "r²SCAN+rVV10", "starting_structure": "a calculated one from the Materials Cloud three-dimensional crystals database, as copied in the data set Massive Atomic Diversity", "slab": {"atoms": 112, "thickness_A": 36.1, "surface_cell": {"a": 7.7, "b": 13.33, "gamma": 90.0}}}, "values": {"surface_energy_J_per_m2": 0.18, "ionisation_energy_eV": 4.4, "electron_affinity_eV": 3.69, "ionisation_energy_hse06_eV": 4.73, "electron_affinity_hse06_eV": 3.55, "gap_at_face_eV": 0.71, "tensile_surface_stress_averaged_over_directions_N_per_m": 0.1, "outer_atoms_move_out_from_slab_middle_A": {"Cs": -0.11}, "moment_within_spheres_of_topmost_atoms_μB": {"Nb": 0.59}, "their_moment_within_spheres_in_the_crystal_μB": {"Nb": 0.6}}, "ground_state": {"method": "r²SCAN+rVV10", "program": "dft", "energy_above_hull_meV_per_atom": 0, "magnetic_order": "antiferromagnetic"}, "notes_on_the_results": {"notes": ["Those differ slightly, which adds to the error of any difference between the runs, and can by itself fail a check."]}, "run_times": {"this_property": ["The learned potential PET-OMat, first guess at the structure, which DFT may not use (56 atoms): 15 s on 4 vCPUs (AMD EPYC).", "The learned potential PET-OMat, screening and relaxations of candidate slabs, 5 runs: from 9 s (at most 96 atoms) to 12 min (at most 200 atoms, 6 faces) on 16 vCPUs (AMD EPYC), summing to 20 min.", "r²SCAN+rVV10 relaxation in a fixed cell, 4 runs (6 k-points, spin-polarised, cell with vacuum): from 88 s (56 atoms, 5 steps) to 4.5 min (112 atoms, 5 steps) on 16 vCPUs (AMD EPYC), summing to 10 min.", "r²SCAN+rVV10 relaxation in a fixed cell, 2 runs (4 k-points, spin-polarised, cell with vacuum, 6 steps): 4.0 min (112 atoms) and 4.9 min (168 atoms) on 32 vCPUs (AMD EPYC).", "r²SCAN+rVV10 single point, 11 runs (spin-polarised): from 39 s (56 atoms, 3 k-points, cell with vacuum) to 3.8 min (112 atoms, 8 k-points, cell with vacuum) on 16 vCPUs (AMD EPYC), summing to 19 min.", "r²SCAN+rVV10 single point (168 atoms, 4 k-points, spin-polarised, cell with vacuum): 4.5 min on 32 vCPUs (AMD EPYC).", "r²SCAN+rVV10 single point with band energies, 4 runs (spin-polarised): from 21 s (56 atoms, 4 k-points, bands at 1 k-point) to 6.7 min (112 atoms, 12 k-points, bands at 14 k-points, cell with vacuum) on 16 vCPUs (AMD EPYC), summing to 13 min.", "r²SCAN+rVV10 single point with band energies (168 atoms, 4 k-points, bands at 10 k-points, spin-polarised, cell with vacuum): 8.7 min on 32 vCPUs (AMD EPYC).", "HSE06 single point with band energies (56 atoms, 4 k-points, bands at 3 k-points, spin-polarised): 2.4 min on 32 vCPUs (AMD EPYC).", "PBEsol+U single point (56 atoms, 2 k-points, spin-polarised): 90 s on 4 vCPUs (AMD EPYC).", "HSE06 single point, 2 runs (56 atoms, spin-polarised): 21 min (4 k-points) and 3.1 h (6 k-points, cell with vacuum) on 32 vCPUs (AMD EPYC).", "HSE06 single point (56 atoms, 3 k-points, spin-polarised, cell with vacuum): 23 min on 16 vCPUs (AMD EPYC).", "HSE06 single point, out of memory (112 atoms, 2 k-points, spin-polarised, cell with vacuum): 9 s on 16 vCPUs (AMD EPYC).", "Together these used 146 vCPU-hours.", "These runs were for 3 cuts of its faces together."]}}